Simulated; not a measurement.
{"formula": "Cs2TiF7", "space_group": "C2/c", "property": "refractive index and optical absorption", "method": {"name": "r²SCAN by independent particles, moved to HSE06's gap, without excitons, local fields, phonons or spin–orbit coupling", "program": "dft", "known_error": "We have no test on magnets, and in our tests on 54 other crystals with direct gaps over 1.2 eV, it missed the refractive index measured below the gap by 3% on average."}, "notes": ["In a magnet one shift for all transitions is crude, and those within an ion's own shell, which colour many such crystals, are missing.", "The onsets share the error of HSE06's gap. We have no test on such magnets, and in our tests on 44 magnetic insulators of 3d metals HSE06 missed the measured gap by 0.7 eV on average.", "Coordinates of k are in the reciprocal axes of the conventional cell.", "The remaining notes are on the crystal's structure and ground state.", "Where the moments lie on non-metals, the gap in r²SCAN can be far narrower than a hybrid functional's.", "r²SCAN can choose the wrong magnetic order, or give one to a crystal that really has none."], "caution": "The crystal's structure or ground state is in some doubt; see the notes after the results.", "values": {"refractive_index_at_long_wavelengths": 1.74, "electronic_permittivity": 3.07, "refractive_index_at_589_nm": 2.55, "refractive_index_at_589_nm_by_polarisation": {"at 59° from c": 1.59, "along b": 2.15, "at 17° from a": 3.91}, "birefringence_at_long_wavelengths": 0.413, "birefringence_at_589_nm": 2.325, "abbe_number": null, "onset_of_direct_absorption_at_1_per_μm_eV": 2.01, "onset_above_band_gap_eV": 0.0, "onset_of_direct_absorption_at_10_per_μm_eV": 2.05, "direct_absorption_at_589_nm_per_μm": 18, "efficiency_of_an_ideal_solar_cell_0.5_μm_thick_by_direct_absorption_percent": 20.4}, "structure": {"cell": {"a": 14.864, "b": 6.286, "c": 10.511, "beta": 131.83}, "sites": [["Cs", "8f", 0.1699, 0.0242, 0.0829], ["Ti", "4e", 0, 0.5073, 0.25], ["F", "4e", 0, 0.1888, 0.25], ["F", "8f", 0.0646, 0.2641, 0.7167], ["F", "8f", 0.0773, 0.3638, 0.1733], ["F", "8f", 0.1466, 0.4888, 0.4754]], "relaxed_in": "r²SCAN", "starting_structure": "a calculated one from the Alexandria database"}, "ground_state": {"method": "r²SCAN", "program": "dft", "energy_above_hull_meV_per_atom": 91, "magnetic_order": "ferromagnetic", "kind_of_order_is_decided_in_this_method": false}, "notes_on_the_results": {"notes": ["Every transition is moved up by 0.95 eV, which makes the least direct gap 2.01 eV, as in HSE06. That is also its band gap.", "The transition across r²SCAN's least direct gap, at the zone-boundary point k = (1, 0, 0), is weak: its Kane energy 2|p|²/m is 0.17 eV, as a mean over polarisations. No transition at that point up to 3.0 eV higher has a mean Kane energy of 1 eV. But absorption is strong just above that gap, so the transition across the least direct gap doesn't describe the edge.", "Some polarisation reaches 1 per μm at 2.01 eV, and at 2.64 eV all of them do, a spread of 0.62 eV. The first polarisation lies at 19° from a and the last at 18° from c, 47° apart. In between, the strongest absorption falls back to 0.58 per μm, at 2.53 eV.", "Up to 9 eV, the mean ε₂, smoothed by 0.1 eV, has 7 peaks, of which the lowest in energy and the most prominent are 5.5 at 2.2 eV, 0.50 at 4.1 eV, 2.7 at 7.1 eV and 1.7 at 8.6 eV.", "Light of 589 nm lies above the direct gap, so the index there is the real part of a complex one, which we haven't tested and which can change fast with the wavelength. The mean index doesn't rise from 656 nm to 486, where it is 2.17 and 0.88, so it has no Abbe number.", "The mean indices, the absorption, its onsets and the efficiency are from n and k averaged over the three principal polarisations, whose permittivities are the eigenvalues of the complex tensor. The electronic permittivity is the mean of those eigenvalues in the static limit, and so needn't be the mean index squared. At 589 nm the three polarisations have indices of 1.59, 2.15 and 3.91, and coefficients 4πk/λ of 0.28, 0.28 and 52 per μm. The onsets that are given for single polarisations are for linear ones, which needn't be these. Where the polarisations differ much, a real film or powder can be far from their mean, depending on its grains' size and orientation.", "Sunlight (AM1.5G) offers 14.3 mA/cm² above the band gap of 2.01 eV, of which a film 500 nm thick on a mirror, with no reflection at its front, absorbs 13.0. With only the radiative loss of a perfect absorber with that gap, a film's efficiency would be 20.4%.", "At photon energies where a polarisation has a negative ε₁ and an ε₂ under 0.05, it reflects light and hardly absorbs it, so its k counts as zero in the absorption, the onsets and the efficiency.", "The remaining notes are on the crystal's structure and ground state.", "The magnetic order is undecided, since the lowest states are too close to rank with confidence."]}, "run_times": {"this_property": ["HSE06 single point with band energies (20 atoms, 24 k-points, bands at 3 k-points, spin-polarised): 59 s on 16 vCPUs (Intel Xeon).", "r²SCAN single point with independent-particle optics (20 atoms, 108 k-points, 54-point k-mesh for the optics, 163 bands, k·p interpolation between the k-points, spin-polarised): 66 s on 16 vCPUs (Intel Xeon).", "r²SCAN single point with independent-particle optics (20 atoms, 108 k-points, 1 k-point for the optics, 38 empty bands, spin-polarised): 74 s on 16 vCPUs (Intel Xeon).", "Together these used 53 vCPU-minutes."]}}